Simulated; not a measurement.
{"formula": "CsRu(SO4)2", "space_group": "R-3", "property": "a calculation that gave no result", "of": {"calculation": "magnetocrystalline anisotropy", "settings": {"functional": "r2SCAN", "self-consistent": false}}, "method": {"name": "magnetocrystalline anisotropy, for the crystal as relaxed in r²SCAN", "program": "dft"}, "notes": ["The remaining notes are on the crystal's structure and ground state.", "r²SCAN can choose the wrong magnetic order, or give one to a crystal that really has none."], "caution": "The crystal's structure or ground state is in some doubt; see the notes after the results.", "structure": {"cell": {"a": 4.823, "c": 26.858}, "sites": [["Cs", "3a", 0, 0, 0], ["Ru", "3b", 0, 0, 0.5], ["S", "6c", 0, 0, 0.2298], ["O", "6c", 0, 0, 0.284], ["O", "18f", 0.0192, 0.3019, 0.2117]], "relaxed_in": "r²SCAN", "starting_structure": "a calculated one, made by putting other elements into a structure from the Materials Project or the Crystallography Open Database and relaxing it with the learned potential PET-OMat"}, "ground_state": {"method": "r²SCAN", "program": "dft", "energy_above_hull_meV_per_atom": 0, "magnetic_order": "antiferromagnetic", "kind_of_order_is_decided_in_this_method": false}, "notes_on_the_results": {"notes": ["The anisotropy is not settled, since second variation couldn't be solved, and self-consistent runs alone aren't made for an order of so low a symmetry. The finest k-mesh has 54 points, with a smearing of 0.05 eV.", "The remaining notes are on the crystal's structure and ground state.", "The magnetic order is undecided, since the lowest states are too close to rank with confidence.", "The gap depends on the order: in r²SCAN and on the same k-points, another state, with a net moment of 1.0 μB per formula unit, has a gap that is 0.13 eV narrower.", "Without a U, the gap in r²SCAN of a compound with moments on an open d shell can be several times too narrow.", "The ground state leaves out spin–orbit coupling, which is strong on Ru, and can change or remove the moments, and with them the order and any gap."]}, "run_times": {"this_calculation": ["r²SCAN single point with force-theorem magnetic anisotropy, stopped by an error (24 atoms, 54 k-points, spin-polarised): 69 s on 16 vCPUs (Intel Xeon).", "r²SCAN single point (24 atoms, 54 k-points, spin-polarised): 31 s on 16 vCPUs (Intel Xeon).", "pymatgen, Ewald sums of magnetic dipoles: 1 s on 4 vCPUs (AMD EPYC).", "Together these used 27 vCPU-minutes."]}}